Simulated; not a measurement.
{"series": "An insertion into one of a surface atom's bonds (the surface: Ge(111), with one H on each top Ge atom; the site: 1; the bond: to *Ge (a back bond); the atom's end groups: H; the atom's bonds to the solid: 3)", "what_changes": "the etchant", "about": "These values are gathered from the members' own records, and the series may have further members that aren't given here. A pair of members is compared in the methods that have both. The methods disagree on it if two put it in opposite orders, each by more than any stated margin, and it's otherwise too close to tell if one is within that margin. Signs are counted likewise. A percentage is null where the mean size is within the margin. Agreement between methods doesn't show that they're right.", "quantities": [{"quantity": "the barrier from the lowest earlier minimum on the surface to the saddle, in eV"}, {"quantity": "the largest rise on the whole way from the reactants to the products, any desorption included, in eV"}, {"quantity": "the saddle's energy from the gas, in eV"}, {"quantity": "the adsorption energy, in eV", "methods_and_checks": ["Plane-wave PAW DFT on slabs in VASP 6.6.1, with no zero-point terms. A learned potential proposed the structures, r²SCAN+rVV10 converged them, and any other method is a single point on those. Where 17 saddles from the same search were set against experiments, mostly for small molecules on silicon and metals, r²SCAN+rVV10's energy from the gas was off by 0.38 eV on average (70% of their mean size), and too low in 16. Against seven measured activation energies of eliminations from silanes, halodisilanes and germanes in the gas, r²SCAN+rVV10 with zero-point terms was off by 0.18 eV on average (8%), and missed our mark on the changes between like reactions (0.28 eV off, or about 100% of their mean size). On those molecules ωB97M-V (7%) and CCSD(T) (5%) met our marks. These checks, and any counts of repeated searches, are from calculations in our DFT code, another code. The quickest 26 of 28 steps that were searched afresh in both codes had the same sort of outcome, though in one a search found only a part of the path. Their r²SCAN+rVV10 barriers and other energies differed by a mean 0.018 eV (under 2%), and by at most 0.05 eV but for two reaction energies (0.13 and 0.28 eV), whose searches probably found different products. The other 2 weren't compared. RPBE has no dispersion term, so can put a state that dispersion binds, as it does a large adsorbed molecule, far too high. The methods' agreement is therefore also counted without it. A value “on a cluster” is a hybrid's on the slab, corrected to the named method on a cluster that is cut from it, and so isn't independent of that hybrid's."], "members": [{"member": "CF₂", "r²SCAN+rVV10": -0.14, "HSE06-D3(BJ)": -0.13, "rev-vdW-DF2": -0.14, "RPBE": 0.11, "ωB97M-V on a cluster": -0.12}, {"member": "N₂O", "note": "Its own record lists a doubt.", "r²SCAN+rVV10": -0.15, "HSE06-D3(BJ)": -0.16, "rev-vdW-DF2": -0.15, "RPBE": 0.07, "ωB97M-V on a cluster": -0.15}], "agreement": {"margin": 0.03, "all methods but RPBE and ωB97M-V on a cluster": {"on_each_member's_sign": {"agree": 2, "disagree": 0}, "on_each_pair's_order": {"agree": 0, "disagree": 0, "too_close_to_tell": 1}}, "all methods": {"on_each_member's_sign": {"agree": 0, "disagree": 2}, "on_each_pair's_order": {"agree": 0, "disagree": 0, "too_close_to_tell": 1}}, "HSE06-D3(BJ) against r²SCAN+rVV10": {"on_each_member's_sign": {"agree": 2, "disagree": 0}, "on_each_pair's_order": {"agree": 0, "disagree": 0, "too_close_to_tell": 1}, "mean_difference": 0.0, "mean_absolute_difference_as_percent_of_the_mean_size": 6.9, "mean_absolute_difference_in_changes_between_members_as_percent_of_their_mean_size": null}, "rev-vdW-DF2 against r²SCAN+rVV10": {"on_each_member's_sign": {"agree": 2, "disagree": 0}, "on_each_pair's_order": {"agree": 0, "disagree": 0, "too_close_to_tell": 1}, "mean_difference": 0.0, "mean_absolute_difference_as_percent_of_the_mean_size": 0.0, "mean_absolute_difference_in_changes_between_members_as_percent_of_their_mean_size": null}, "RPBE against r²SCAN+rVV10": {"on_each_member's_sign": {"agree": 0, "disagree": 2}, "on_each_pair's_order": {"agree": 0, "disagree": 0, "too_close_to_tell": 1}, "mean_difference": 0.235, "mean_absolute_difference_as_percent_of_the_mean_size": 162.1, "mean_absolute_difference_in_changes_between_members_as_percent_of_their_mean_size": null}, "ωB97M-V on a cluster against r²SCAN+rVV10": {"on_each_member's_sign": {"agree": 2, "disagree": 0}, "on_each_pair's_order": {"agree": 0, "disagree": 0, "too_close_to_tell": 1}, "mean_difference": 0.01, "mean_absolute_difference_as_percent_of_the_mean_size": 6.9, "mean_absolute_difference_in_changes_between_members_as_percent_of_their_mean_size": null}}}, {"quantity": "the reaction energy, in eV", "methods_and_checks": ["Plane-wave PAW DFT on slabs in VASP 6.6.1, with no zero-point terms. A learned potential proposed the structures, r²SCAN+rVV10 converged them, and any other method is a single point on those. Where 17 saddles from the same search were set against experiments, mostly for small molecules on silicon and metals, r²SCAN+rVV10's energy from the gas was off by 0.38 eV on average (70% of their mean size), and too low in 16. Against seven measured activation energies of eliminations from silanes, halodisilanes and germanes in the gas, r²SCAN+rVV10 with zero-point terms was off by 0.18 eV on average (8%), and missed our mark on the changes between like reactions (0.28 eV off, or about 100% of their mean size). On those molecules ωB97M-V (7%) and CCSD(T) (5%) met our marks. These checks, and any counts of repeated searches, are from calculations in our DFT code, another code. The quickest 26 of 28 steps that were searched afresh in both codes had the same sort of outcome, though in one a search found only a part of the path. Their r²SCAN+rVV10 barriers and other energies differed by a mean 0.018 eV (under 2%), and by at most 0.05 eV but for two reaction energies (0.13 and 0.28 eV), whose searches probably found different products. The other 2 weren't compared. RPBE has no dispersion term, so can put a state that dispersion binds, as it does a large adsorbed molecule, far too high. The methods' agreement is therefore also counted without it. A value “on a cluster” is a hybrid's on the slab, corrected to the named method on a cluster that is cut from it, and so isn't independent of that hybrid's."], "members": [{"member": "CF₂", "r²SCAN+rVV10": -0.99, "HSE06-D3(BJ)": -0.85, "rev-vdW-DF2": -0.83, "RPBE": -0.07, "ωB97M-V on a cluster": -0.77}, {"member": "N₂O", "note": "Its own record lists a doubt.", "r²SCAN+rVV10": -2.14, "HSE06-D3(BJ)": -2.11, "rev-vdW-DF2": -1.91, "RPBE": -1.63, "ωB97M-V on a cluster": -2.72}], "agreement": {"margin": 0.03, "all methods but RPBE and ωB97M-V on a cluster": {"on_each_member's_sign": {"agree": 2, "disagree": 0}, "on_each_pair's_order": {"agree": 1, "disagree": 0}}, "all methods": {"on_each_member's_sign": {"agree": 2, "disagree": 0}, "on_each_pair's_order": {"agree": 1, "disagree": 0}}, "HSE06-D3(BJ) against r²SCAN+rVV10": {"on_each_member's_sign": {"agree": 2, "disagree": 0}, "on_each_pair's_order": {"agree": 1, "disagree": 0}, "mean_difference": 0.085, "mean_absolute_difference_as_percent_of_the_mean_size": 5.4, "mean_absolute_difference_in_changes_between_members_as_percent_of_their_mean_size": 9.6}, "rev-vdW-DF2 against r²SCAN+rVV10": {"on_each_member's_sign": {"agree": 2, "disagree": 0}, "on_each_pair's_order": {"agree": 1, "disagree": 0}, "mean_difference": 0.195, "mean_absolute_difference_as_percent_of_the_mean_size": 12.5, "mean_absolute_difference_in_changes_between_members_as_percent_of_their_mean_size": 6.1}, "RPBE against r²SCAN+rVV10": {"on_each_member's_sign": {"agree": 2, "disagree": 0}, "on_each_pair's_order": {"agree": 1, "disagree": 0}, "mean_difference": 0.715, "mean_absolute_difference_as_percent_of_the_mean_size": 45.7, "mean_absolute_difference_in_changes_between_members_as_percent_of_their_mean_size": 35.7}, "ωB97M-V on a cluster against r²SCAN+rVV10": {"on_each_member's_sign": {"agree": 2, "disagree": 0}, "on_each_pair's_order": {"agree": 1, "disagree": 0}, "mean_difference": -0.18, "mean_absolute_difference_as_percent_of_the_mean_size": 25.6, "mean_absolute_difference_in_changes_between_members_as_percent_of_their_mean_size": 69.6}}}]}